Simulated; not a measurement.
{"formula": "KBaBP2O8", "space_group": "Cc", "property": "band gap", "method": {"name": "HSE06, without phonons or spin–orbit coupling, but for the values that name the coupling", "program": "dft"}, "notes": ["Coordinates of k are in the reciprocal axes of the conventional cell."], "structure": {"cell": {"a": 10.176, "b": 10.166, "c": 8.723, "beta": 124.07}, "sites": [["K", "4a", 0, 0.0733, 0], ["Ba", "4a", 0.1139, 0.3105, 0.4979], ["B", "4a", 0.4274, 0.1347, 0.2452], ["P", "4a", 0.2492, 0.3273, 0.9907], ["P", "4a", 0.3549, 0.0711, 0.4993], ["O", "4a", 0.0708, 0.2856, 0.8494], ["O", "4a", 0.1784, 0.0617, 0.4087], ["O", "4a", 0.2659, 0.4653, 0.0623], ["O", "4a", 0.2946, 0.2252, 0.1486], ["O", "4a", 0.3382, 0.3037, 0.9003], ["O", "4a", 0.4003, 0.0469, 0.3561], ["O", "4a", 0.4237, 0.1979, 0.6072], ["O", "4a", 0.4491, 0.0511, 0.1248]], "relaxed_in": "r²SCAN", "starting_structure": "a calculated one from the Materials Project"}, "values": {"band_gap_eV": 7.2, "gap_type": "indirect", "valence_top_at": "zone-boundary point k = (0.5, 0.5, −0.5)", "conduction_bottom_at": "Γ", "least_direct_gap_eV": 7.24, "least_direct_gap_at": "Γ", "band_gap_with_spin_orbit_eV": 7.19}, "ground_state": {"method": "r²SCAN", "program": "dft", "energy_above_hull_meV_per_atom": 0, "band_gap_eV": 6.09, "magnetic_order": "none"}, "notes_on_the_results": {"notes": ["The gap with spin–orbit coupling is HSE06's, less the 0.01 eV that the coupling takes from the gap in r²SCAN on this structure."], "on_the_method": {"known_error": "In our tests on 19 crystals other than halides to which it gave over 6 eV, HSE06 missed the measured gap, mostly an edge of absorption, by 0.65 eV on average, and was usually too narrow."}}, "run_times": {"this_property": ["HSE06 single point with band energies (26 atoms, 16 k-points, bands at 3 k-points): 35 s on 16 vCPUs (Intel Xeon).", "r²SCAN+SOC single point with band energies (26 atoms, 32 k-points, with a search for the band edges over many further k-points): 65 s on 16 vCPUs (AMD EPYC).", "Together these used 27 vCPU-minutes.", "Of these, the runs added for a study of the band edges with spin–orbit coupling (methods run: r²SCAN+SOC) used 17 vCPU-minutes.", "A calculation may also rest on runs that weren't added for it."]}}